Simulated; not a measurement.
{"formula": "Ba8Ag5Au", "space_group": "I-4", "property": "Bader charges", "method": {"name": "r²SCAN, with Bader's analysis of the density", "program": "our DFT code", "known_error": "In our tests on over 100 crystals, our DFT code's and VASP's mean charges of an element differed by 0.01 e in the median, and by about 0.3 e at most, in perchlorates, where our DFT code's match a calculation with all the electrons."}, "notes": ["A Bader charge is not an oxidation state: in a salt it's usually smaller, and in an alloy it also counts how the atoms share the space.", "Our own script averages the atoms' charges, and gives any maximum of the density on a bond between two like atoms of a non-metal or metalloid to those atoms.", "Electrons between the atoms, as in an electride, count as an atom's unless the density has a maximum there.", "The values leave out spin–orbit coupling."], "structure": {"cell": {"a": 10.285, "c": 10.333}, "sites": [["Ba", "8g", 0.0625, 0.1917, 0.3108], ["Ba", "8g", 0.0625, 0.3149, 0.9403], ["Ag", "2a", 0, 0, 0], ["Ag", "8g", 0.1237, 0.25, 0.6261], ["Au", "2c", 0, 0.5, 0.25]], "relaxed_in": "r²SCAN", "starting_structure": "a calculated one from the Alexandria database"}, "values": {"mean_charges_e": {"Ba": 1.08, "Ag": -1.41, "Au": -1.62}, "mean_basin_volumes_Å3": {"Ba": 33.7, "Ag": 46.1, "Au": 46.5}}, "ground_state": {"method": "r²SCAN", "program": "our DFT code", "energy_above_hull_meV_per_atom": 39, "magnetic_order": "none"}, "run_times": {"this_property": ["Our DFT code, r²SCAN single point with Bader charges (14 atoms, 192 k-points): 34 s on 16 vCPUs (Intel Xeon)."]}}